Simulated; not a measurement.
{"formula": "YPd3Si", "space_group": "P4mm", "property": "electric field gradients and quadrupole couplings", "method": {"name": "r²SCAN", "program": "our DFT code", "known_error": "In our tests on 74 crystals, 83 quadrupole couplings of various elements lay typically 10% from the measured ones, and within 25% four times in five, though small ones can be far off."}, "notes": ["The gradients are for atoms at rest. Vzz is the tensor's principal value of largest size. A coupling is the size of eQVzz/h, for the isotope's tabulated quadrupole moment Q (Stone, IAEA, INDC(NDS)-0833, 2021). A site's number counts its element's sites in the structure's order."], "caution": "Some of these results are doubtful; see the notes after them.", "structure": {"cell": {"a": 4.044, "c": 5.387}, "sites": [["Y", "1a", 0, 0, 0], ["Pd", "1b", 0.5, 0.5, 0.1562], ["Pd", "2c", 0.5, 0, 0.5015], ["Si", "1b", 0.5, 0.5, 0.7318]], "relaxed_in": "r²SCAN", "starting_structure": "a guess, made by putting other elements into a structure that a learned potential had relaxed, and scaling its cell"}, "values": {"sites": {"Y": {"Vzz_1e21_V_per_m2": 2.03, "asymmetry": 0.0}, "Pd1": {"Vzz_1e21_V_per_m2": -8.72, "asymmetry": 0.0, "Vzz_axis": "along c (towards a neighbouring Si)", "isotope": "105Pd", "quadrupole_coupling_size_MHz": 139, "highest_NQR_line_MHz": 41.7}, "Pd2": {"Vzz_1e21_V_per_m2": 2.62, "asymmetry": 0.19, "Vzz_axis": "along c", "isotope": "105Pd", "quadrupole_coupling_size_MHz": 41.9, "highest_NQR_line_MHz": 12.5}, "Si": {"Vzz_1e21_V_per_m2": -2.19, "asymmetry": 0.0}}}, "ground_state": {"method": "r²SCAN", "program": "our DFT code", "energy_above_hull_meV_per_atom": 54, "magnetic_order": "none"}, "notes_on_the_results": {"notes": ["By Löwdin's projections, Pd1's d orbitals hold 9.32 electrons, and dxy + dx²−y² − (dxz + dyz)/2 − dz² is +0.10, with z along the axis of Vzz; Pd2's d orbitals hold 9.31 electrons, and dxy + dx²−y² − (dxz + dyz)/2 − dz² is −0.01, with z along the axis of Vzz. These counts move charge from anions to cations, so they compare only between sites with like neighbours, and to about 0.03 electron. A positive imbalance makes Vzz more positive, but uneven p orbitals, which aren't counted, often outweigh it.", "The gradient at Pd1 and Pd2 is what is left of large parts that cancel. In our repeats of gradients over 0.3 × 10²¹ V/m² that passed our other checks, our DFT code's and VASP's sizes differed by over a quarter at 3 of 36 sites of Pd and 12 of 55 of Pt.", "At Y and Si, a coarser mesh of k-points may change the gradient by up to a quarter, or by 0.04 × 10²¹ V/m² where it is small."]}, "run_times": {"this_property": ["Our DFT code, r²SCAN single point with electric field gradients, 2 runs (5 atoms): 21 s (2,048 k-points) and 42 s (4,312 k-points) on 4 vCPUs (AMD EPYC).", "Our DFT code, r²SCAN single point (5 atoms, 972 k-points): 16 s on 4 vCPUs (AMD EPYC).", "Together these used 5.3 vCPU-minutes."]}}